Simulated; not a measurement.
{"formula": "SrZnV2O7", "space_group": "P2_1/c", "property": "phonon spectrum", "method": {"name": "harmonic phonons by finite displacements in r²SCAN", "program": "The DFT code for the forces and phonopy 4.13 for the interpolation, with our own scripts for the force constants and sums", "known_error": "In our tests of r²SCAN on insulators without moments, the highest optical frequency at Γ, without any longitudinal shift, was typically 1.3% from the measured one (91 crystals) and the entropy at 298 K 1.2% (62), with nine in ten within about 6 and 4%, but one soft polar mode was 30% too low."}, "notes": ["The force constants are from frozen waves at 8 distinct wavevectors, on a superlattice that is at least 13 Å across.", "The LO–TO splitting is from Born charges and ε∞ found by perturbation theory with r²SCAN.", "The optical frequencies at Γ are without the shift of the longitudinal modes.", "The sums over the modes are given whether or not the crystal survives to each temperature, and leave out anharmonicity and thermal expansion.", "An instability between the calculated wavevectors could be missed, as could a weak one to a uniform strain.", "The Debye temperature is that of a Debye spectrum with the same mean frequency, and can lie far from the usual one, which rests on the sound waves.", "The dispersion's lines are in the reciprocal axes of the conventional cell, and run from Γ up to the wave that doubles the primitive cell. A point with * is interpolated, which is least sure for the lowest branches, and can make a real mode imaginary. At ζ = 0 the longitudinal modes have their shift for that direction. Only the lowest and the highest modes are listed, and … stands for the rest.", "Wavevectors q are in the reciprocal axes of the conventional cell.", "The remaining notes are on the crystal's structure and ground state.", "In our tests on thirteen oxides of pentavalent V, the gap in r²SCAN was from 13% narrower than the measured one to 30% wider, and more often wider."], "values": {"has_imaginary_modes": false, "highest_frequency_cm-1": 994, "optical_frequencies_at_gamma_cm-1": [65, 72, 75, 82, 84, 87, 92, 95, 96, 100, 102, 102, 104, 105, 106, 114, 119, 120, 121, 127, 128, 128, 129, 133, 136, 137, 140, 145, 148, 150, 150, 153, 158, 164, 168, 168, 175, 181, 184, 191, 191, 194, 199, 202, 204, 206, 211, 215, 218, 220, 223, 229, 231, 233, 246, 246, 253, 257, 271, 272, 279, 290, 291, 292, 304, 308, 308, 312, 312, 315, 318, 324, 337, 344, 344, 348, 353, 359, 361, 362, 364, 368, 373, 374, 377, 393, 404, 408, 409, 412, 413, 423, 423, 430, 430, 442, 448, 570, 580, 582, 583, 712, 717, 741, 781, 785, 804, 808, 810, 828, 831, 843, 843, 855, 866, 877, 877, 882, 887, 887, 891, 913, 920, 929, 936, 942, 949, 961, 964], "highest_longitudinal_frequency_at_gamma_cm-1": 989, "frequencies_at_zone_boundary_cm-1": {"q = (0, 0, 1/2)": [39, 39, 42, 42, 77, 77, 86, 86, 92, 92, 93, 93, 97, 97, 102, 102, 106, 106, 115, 115, 121, 121, 126, 126, 129, 129, 133, 133, 135, 135, 148, 148, 152, 152, 162, 162, 165, 165, 170, 170, 180, 180, 194, 194, 200, 200, 206, 206, 211, 211, 215, 215, 222, 222, 229, 229, 243, 243, 250, 250, 262, 262, 276, 276, 289, 289, 296, 296, 307, 307, 317, 317, 324, 324, 334, 334, 340, 340, 346, 346, 362, 362, 364, 364, 369, 369, 378, 378, 388, 388, 415, 415, 417, 417, 421, 421, 434, 434, 446, 446, 574, 574, 583, 583, 726, 726, 783, 783, 803, 803, 816, 816, 830, 830, 843, 843, 868, 868, 881, 881, 885, 885, 890, 890, 916, 916, 937, 937, 954, 954, 962, 962], "q = (1/2, 0, 0)": [45, 60, 62, 62, 66, 70, 72, 77, 84, 88, 96, 96, 101, 104, 107, 108, 110, 111, 114, 116, 117, 118, 121, 124, 126, 126, 128, 133, 134, 134, 147, 148, 148, 151, 159, 161, 164, 168, 170, 176, 182, 183, 194, 195, 198, 199, 203, 205, 208, 208, 211, 220, 227, 233, 234, 240, 241, 243, 244, 259, 266, 266, 271, 273, 284, 293, 301, 301, 309, 312, 318, 318, 327, 327, 336, 338, 341, 345, 346, 347, 356, 356, 360, 361, 366, 375, 375, 379, 381, 394, 398, 409, 416, 422, 428, 430, 433, 433, 440, 444, 575, 577, 577, 587, 712, 730, 737, 747, 792, 811, 815, 826, 835, 841, 846, 853, 863, 872, 873, 876, 880, 885, 886, 893, 913, 920, 931, 935, 958, 960, 965, 987], "q = (1/2, 0, 1/2)": [60, 60, 66, 66, 68, 68, 76, 76, 87, 87, 92, 92, 100, 100, 107, 107, 108, 108, 116, 116, 116, 116, 120, 120, 125, 125, 127, 127, 135, 135, 145, 145, 159, 159, 162, 162, 165, 165, 181, 181, 185, 185, 189, 189, 196, 196, 203, 203, 205, 205, 217, 217, 224, 224, 237, 237, 244, 244, 251, 251, 265, 265, 270, 270, 290, 290, 307, 307, 311, 311, 317, 317, 325, 325, 335, 335, 344, 344, 346, 346, 354, 354, 364, 364, 369, 369, 377, 377, 387, 387, 396, 396, 422, 422, 429, 429, 438, 438, 443, 443, 574, 574, 581, 581, 722, 722, 742, 742, 806, 806, 815, 815, 839, 839, 852, 852, 864, 864, 876, 876, 883, 883, 889, 889, 916, 916, 932, 932, 961, 961, 976, 976], "q = (0, 1/2, 1/2)": [65, 65, 77, 77, 82, 82, 86, 86, 93, 93, 101, 101, 104, 104, 106, 106, 114, 114, 118, 118, 125, 125, 131, 131, 138, 138, 141, 141, 148, 148, 151, 151, 154, 154, 156, 156, 169, 169, 173, 173, 182, 182, 185, 185, 194, 194, 195, 195, 202, 202, 211, 211, 224, 224, 233, 233, 236, 236, 251, 251, 273, 273, 275, 275, 297, 297, 300, 300, 313, 313, 314, 314, 330, 330, 337, 337, 341, 341, 350, 350, 358, 358, 360, 360, 369, 369, 377, 377, 392, 392, 403, 403, 413, 413, 417, 417, 438, 438, 448, 448, 578, 578, 582, 582, 730, 730, 739, 739, 790, 790, 794, 794, 832, 832, 836, 836, 866, 866, 867, 867, 889, 889, 895, 895, 929, 929, 944, 944, 949, 949, 988, 988], "q = (0, 1/2, 0)": [65, 65, 71, 71, 84, 84, 89, 89, 92, 92, 99, 99, 103, 103, 106, 106, 114, 114, 123, 123, 128, 128, 131, 131, 137, 137, 139, 139, 144, 144, 151, 151, 156, 156, 159, 159, 164, 164, 166, 166, 183, 183, 187, 187, 193, 193, 199, 199, 209, 209, 214, 214, 221, 221, 229, 229, 236, 236, 251, 251, 270, 270, 278, 278, 296, 296, 299, 299, 312, 312, 316, 316, 332, 332, 335, 335, 339, 339, 349, 349, 356, 356, 361, 361, 370, 370, 379, 379, 392, 392, 403, 403, 412, 412, 417, 417, 434, 434, 451, 451, 577, 577, 584, 584, 720, 720, 747, 747, 790, 790, 795, 795, 826, 826, 842, 842, 863, 863, 872, 872, 889, 889, 891, 891, 929, 929, 947, 947, 949, 949, 988, 988], "q = (1/2, 1/2, 1/2)": [76, 76, 86, 86, 86, 86, 91, 91, 96, 96, 98, 98, 100, 100, 110, 110, 113, 113, 118, 118, 125, 125, 128, 128, 135, 135, 140, 140, 146, 146, 148, 148, 155, 155, 157, 157, 165, 165, 171, 171, 182, 182, 184, 184, 194, 194, 195, 195, 202, 202, 218, 218, 224, 224, 229, 229, 232, 232, 251, 251, 274, 274, 277, 277, 297, 297, 298, 298, 313, 313, 321, 321, 334, 334, 336, 336, 342, 342, 352, 352, 360, 360, 361, 361, 371, 371, 376, 376, 387, 387, 395, 395, 419, 419, 420, 420, 435, 435, 451, 451, 576, 576, 582, 582, 732, 732, 734, 734, 787, 787, 808, 808, 814, 814, 815, 815, 869, 869, 871, 871, 888, 888, 890, 890, 932, 932, 941, 941, 961, 961, 986, 986], "q = (1/2, 1/2, 0)": [76, 76, 84, 84, 88, 88, 90, 90, 92, 92, 97, 97, 100, 100, 106, 106, 113, 113, 121, 121, 123, 123, 131, 131, 135, 135, 140, 140, 148, 148, 154, 154, 154, 154, 161, 161, 164, 164, 169, 169, 183, 183, 186, 186, 192, 192, 194, 194, 202, 202, 218, 218, 222, 222, 230, 230, 232, 232, 250, 250, 272, 272, 278, 278, 295, 295, 301, 301, 313, 313, 318, 318, 332, 332, 337, 337, 342, 342, 354, 354, 359, 359, 363, 363, 370, 370, 378, 378, 384, 384, 400, 400, 417, 417, 421, 421, 434, 434, 450, 450, 574, 574, 586, 586, 730, 730, 734, 734, 788, 788, 804, 804, 814, 814, 817, 817, 867, 867, 874, 874, 887, 887, 895, 895, 932, 932, 940, 940, 954, 954, 990, 990]}, "dispersion_cm-1": {"(ζ, 0, 0)": {"ζ = 0": [0, 0, 0, 65, 72, 75, 83, 84, 88, 92, 95, 96, 99, 102, 103, 104, 105, "…", 936, 949, 961, 964, 988], "ζ = 1/4*": [30, 37, 54, 61, 63, 80, 82, 85, 87, 90, 92, 95, 96, 100, 103, "…", 927, 932, 954, 963, 963, 988], "ζ = 1/2": [45, 59, 62, 62, 66, 70, 72, 77, 84, 88, 96, 96, 101, 104, 107, "…", 935, 958, 960, 965, 987]}, "(0, ζ, 0)": {"ζ = 0": [0, 0, 0, 65, 72, 75, 82, 84, 87, 92, 95, 96, 100, 102, 102, 104, 105, "…", 936, 942, 961, 964, 989], "ζ = 1/4*": [35, 37, 72, 74, 76, 76, 85, 87, 91, 95, 100, 102, 102, 105, 107, "…", 941, 954, 955, 973, 990], "ζ = 1/2": [65, 65, 71, 71, 83, 83, 89, 89, 91, 91, 99, 99, 103, 103, 106, 106, 114, 114, 123, 123, 128, 128, 131, 131, 137, 137, 139, 139, 144, 144, "…", 891, 891, 929, 929, 947, 947, 949, 949, 988, 988]}, "(0, 0, ζ)": {"ζ = 0": [0, 0, 0, 65, 72, 75, 83, 84, 89, 92, 95, 96, 99, 102, 102, 104, 105, "…", 937, 949, 957, 961, 964], "ζ = 1/4*": [21, 21, 42, 57, 59, 82, 84, 86, 89, 91, 94, 97, 100, 101, 103, "…", 937, 951, 956, 961, 963], "ζ = 1/2": [39, 39, 42, 42, 77, 77, 86, 86, 92, 92, 93, 93, 97, 97, 102, 102, 106, 106, 115, 115, 121, 121, 126, 126, 129, 129, 133, 133, 135, 135, "…", 890, 890, 916, 916, 937, 937, 954, 954, 962, 962]}}, "density_of_states": {"bin_width_cm-1": 50, "percent_of_modes": [1, 8, 15, 11, 9, 6, 9, 9, 7, 0, 0, 3, 0, 0, 3, 2, 5, 6, 3, 3]}, "mean_frequency_cm-1": 376, "mean_frequency_by_element_cm-1": {"Sr": 131, "Zn": 171, "V": 413, "O": 430}, "debye_temperature_of_the_mean_frequency_K": 721, "widest_gap_cm-1": 124, "branch_groups": [{"branches": 100, "range_cm-1": [0, 451], "kinetic_energy_percent": {"O": 60, "V": 16, "Sr": 12, "Zn": 12}}, {"branches": 4, "range_cm-1": [570, 587], "kinetic_energy_percent": {"O": 63, "V": 36}}, {"branches": 28, "range_cm-1": [711, 994], "kinetic_energy_percent": {"O": 76, "V": 24}}], "zero_point_energy_meV_per_atom": 69.9, "vibrational_free_energy_meV_per_atom": {"50 K": 70, "100 K": 68, "200 K": 57, "298 K": 39, "600 K": -52, "1000 K": -227}, "vibrational_entropy_J_per_K_mol_atoms": {"50 K": 1.6, "100 K": 5.9, "200 K": 14.4, "298 K": 21.2, "600 K": 35.8, "1000 K": 47.8}, "isochoric_heat_capacity_J_per_K_mol_atoms": {"50 K": 3.6, "100 K": 9.1, "200 K": 15.4, "298 K": 18.6, "600 K": 22.7, "1000 K": 24.1}, "isochoric_specific_heat_at_298_K_J_per_g_K": 0.559, "mean_on_site_force_constant_N_per_m": {"Sr": 104, "Zn": 145, "V": 783, "O": 247}, "rms_displacement_along_one_axis_at_298_K_Å": {"Sr": 0.089, "Zn": 0.091, "V": 0.077, "O": 0.107}, "rms_displacement_along_one_axis_at_0_K_Å": {"Sr": 0.041, "Zn": 0.044, "V": 0.039, "O": 0.063}, "rms_displacement_by_axis_at_298_K_Å": {"Sr": {"a": 0.091, "b": 0.078, "c": 0.093}, "Zn": {"a": 0.095, "b": 0.095, "c": 0.08}, "V": {"a": 0.082, "b": 0.072, "c": 0.077}, "O": {"a": 0.112, "b": 0.1, "c": 0.109}}}, "structure": {"cell": {"a": 7.443, "b": 6.67, "c": 13.38, "beta": 117.52}, "sites": [["Sr", "4e", 0.2281, 0.1494, 0.4766], ["Zn", "4e", 0.2093, 0.1088, 0.7329], ["V", "4e", 0.2177, 0.6553, 0.4614], ["V", "4e", 0.3059, 0.5895, 0.7204], ["O", "4e", 0.0168, 0.6789, 0.9202], ["O", "4e", 0.1696, 0.6978, 0.1938], ["O", "4e", 0.2004, 0.0278, 0.8703], ["O", "4e", 0.2283, 0.0872, 0.2819], ["O", "4e", 0.2541, 0.5068, 0.5805], ["O", "4e", 0.4146, 0.698, 0.9927], ["O", "4e", 0.4416, 0.132, 0.6999]], "relaxed_in": "r²SCAN", "starting_structure": "a calculated one from the Materials Project"}, "ground_state": {"method": "r²SCAN", "program": "dft", "energy_above_hull_meV_per_atom": 0, "magnetic_order": "none"}, "notes_on_the_results": {"notes": ["The zone's boundary is listed only where a wave doubles the cell. The softest mode there has 29% of its kinetic energy on O, 26% on V, 24% on Sr and 20% on Zn."]}, "run_times": {"this_property": ["r²SCAN single point, 299 runs: from 17 s (44 atoms, 32 k-points) to 2.3 min (88 atoms, 16 k-points) on 16 vCPUs, summing to 5.8 h.", "r²SCAN DFPT permittivity and Born charges with their ground state (44 atoms, 18 k-points, further k-points of its own for the field's response): 55 s on 16 vCPUs (Intel Xeon).", "phonopy, phonon spectrum and thermal properties from given force constants (44 atoms): 32 s on 4 vCPUs (Intel Xeon).", "phonopy, phonon density of states from given force constants (44 atoms): 5 s on 4 vCPUs (Intel Xeon).", "phonopy, phonon dispersion from given force constants (44 atoms): 3 s on 4 vCPUs (Intel Xeon).", "Together these used 93 vCPU-hours."]}}